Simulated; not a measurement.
{"formula": "La3TiBi5", "space_group": "P6_3/mcm", "property": "surface energy and work function", "of": {"face": "(1 0 -1 1)", "termination": "half a plane of TiBi2, with La at 0.67 Å beneath it as cut"}, "method": {"name": "r²SCAN+rVV10 on a slab", "program": "dft", "known_error": "In our r²SCAN tests, work functions were 0.2 eV too low on average and up to 0.7 (37 faces of 16 crystals), and five elements' mean surface energies within 21% of measurement; compounds' are untested."}, "notes": ["The surface stress is rough: in our test on one face of a metal, it went from 0.8 to 1.9 N/m with the mesh and the thickness.", "The cut leaves half of one plane on each side, and a face that ends in a whole plane can have very different values.", "The slab is bare and stoichiometric. A learned potential (PET-OMat) chose its cut and starting positions, from which r²SCAN+rVV10 relaxed it. A reconstruction may have been missed, and no other thickness was tried.", "The values leave out spin–orbit coupling."], "structure": {"cell": {"a": 9.751, "c": 6.455}, "sites": [["La", "6g", 0.3813, 0, 0.25], ["Ti", "2b", 0, 0, 0], ["Bi", "4d", "1/3", "2/3", 0], ["Bi", "6g", 0.7496, 0, 0.25]], "relaxed_in": "r²SCAN+rVV10", "starting_structure": "a measured one from the Crystallography Open Database", "slab": {"atoms": 108, "thickness_A": 15.4, "surface_cell": {"a": 11.69, "b": 18.08, "gamma": 78.6}}}, "values": {"surface_energy_J_per_m2": 0.92, "work_function_eV": 3.91, "tensile_surface_stress_averaged_over_directions_N_per_m": 1.4, "outer_atoms_move_out_from_slab_middle_A": {"Bi": -0.02, "Ti": -0.45}}, "ground_state": {"method": "r²SCAN+rVV10", "program": "dft", "energy_above_hull_meV_per_atom": 0, "magnetic_order": "none"}, "notes_on_the_results": {"notes": ["The cut breaks 16.4 La–Bi (3.27 to 3.59 Å), 2.9 La–La (3.97 Å), 2.9 Ti–Bi (2.93 Å), 1.9 Bi–Bi (3.23 Å) and 1.0 Ti–Ti (3.23 Å) bonds per nm², for the two new faces together.", "Another cut of this face gives 0.95 J/m², as the mean of its two sides.", "Another cut of this face gives 0.93 J/m²."]}, "run_times": {"this_property": ["The learned potential PET-OMat, first guess at the structure, which DFT may not use (18 atoms): 9 s on 4 vCPUs (AMD EPYC).", "The learned potential PET-OMat, screening and relaxations of candidate slabs, 4 runs: from 49 s (at most 112 atoms, 1 face) to 4.3 min (at most 112 atoms, 11 faces) on 16 vCPUs (AMD EPYC), summing to 7.4 min.", "r²SCAN+rVV10 relaxation in a fixed cell, 6 runs (cell with vacuum): from 48 s (36 atoms, 16 k-points, 5 steps) to 9.0 min (108 atoms, 8 k-points, 8 steps) on 16 vCPUs (AMD EPYC), summing to 22 min.", "r²SCAN+rVV10 relaxation in a fixed cell (108 atoms, 8 k-points, cell with vacuum, 7 steps): 4.2 min on 32 vCPUs (AMD EPYC).", "r²SCAN+rVV10 single point, 13 runs: from 19 s (18 atoms, 396 k-points) to 7.1 min (108 atoms, 18 k-points, cell with vacuum) on 16 vCPUs (AMD EPYC), summing to 31 min.", "Together these used 18 vCPU-hours.", "These runs were for 7 cuts of its faces together."]}}